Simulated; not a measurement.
{"series": "W in place of Fe at the dislocations of Fe", "what_changes": "the dislocation", "about": "These values are gathered from the members' own records, and the series may have further members that aren't given here. A pair of members is compared in the methods that have both. The methods disagree on it if two put it in opposite orders, each by more than any stated margin, and it's otherwise too close to tell if one is within that margin. Signs are counted likewise. A percentage is null where the mean size is within the margin. Agreement between methods doesn't show that they're right.", "quantities": [{"quantity": "the binding energy at the best place found, in eV (positive for attraction)", "methods_and_checks": ["Plane-wave PAW DFT, on periodic arrays of dislocations 1 to 4 nm apart. PBEsol relaxed the structures, or RPBE those of Fe, Co and Ni, and the other methods are single points. This kind of calculation narrowly missed its check against measurements. r²SCAN gave 9 of 13 bindings within a factor of 1.5 (median error 18%), while H in Al, N in Fe, O in Ta and Ag in Al were 36 to 70% too weak. Differences between like cases had 13 of 16 signs right, but a median error of 53%, where 50% was allowed. That covers only the hosts Al, Fe, Ni, Cu, Ag, Ta and W."], "members": [{"member": "1/2⟨111⟩ edge dislocation", "note": "Its record lists doubts.", "RPBE": 0.05, "r²SCAN": 0.0}, {"member": "1/2⟨111⟩ screw dislocation", "note": "Its record lists doubts.", "RPBE": 0.02, "r²SCAN": -0.07}], "agreement": {"margin": 0.03, "r²SCAN against RPBE": {"on_each_member's_sign": {"agree": 0, "disagree": 0, "too_close_to_tell": 2}, "on_each_pair's_order": {"agree": 0, "disagree": 0, "too_close_to_tell": 1}, "mean_difference": -0.07, "mean_absolute_difference_as_percent_of_the_mean_size": 200.0, "mean_absolute_difference_in_changes_between_members_as_percent_of_their_mean_size": 133.3}}}]}